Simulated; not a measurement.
{"material": "amorphous Si oxynitride with 32% N", "nominal_atomic_percent": {"N": 20.25, "O": 43.04, "Si": 36.71}, "how_its_cells_were_made": "The learned potential PET-MAD-S 1.6 cooled 6 melts of about 98 atoms (starting temperature 3900 to 4200 K) at 86 to 92 K/ps, with its pressure corrected to DFT's, to 45% of their starting temperature, and then to 300 K in a few ps. VASP, in r²SCAN+rVV10 without spin, then relaxed each glass's atoms and volume at 0 K. Springs kept the hot anions from pairing. So fast a quench leaves more disorder than a real glass has, and the composition may really crystallise or unmix.", "cell": "Number 4 of 6. One cell's values scatter about the glass's.", "atoms_in_the_cell": {"N": 20, "O": 42, "Si": 36}, "structure": {"method": "A learned potential's quench, last relaxed in r²SCAN+rVV10 by our DFT code.", "cubic_cell_side_angstrom": 10.573, "positions_angstrom": {"N": [[1.85, 0.97, 3.9], [1.2, 6.95, 9.67], [3.5, 9.57, 3.36], [5.21, 0.44, 1.48], [0.84, 2.5, 1.5], [10.57, 0.14, 10.06], [7.52, 10.42, 3.29], [3.05, 10.29, 8.84], [1.49, 1.77, 9.08], [7.9, 9.98, 0.54], [8.55, 4.1, 6.1], [5.5, 6.64, 2.3], [7.37, 5.12, 2.55], [0.24, 2.89, 5.25], [10.21, 10.55, 2.19], [3.0, 9.8, 6.03], [9.84, 0.34, 4.98], [10.32, 5.19, 0.96], [2.34, 0.21, 1.09], [2.08, 4.2, 10.23]], "O": [[6.81, 4.86, 0.11], [5.77, 9.57, 9.58], [1.29, 8.1, 4.74], [3.62, 3.36, 8.19], [2.32, 7.46, 7.2], [8.19, 2.74, 3.85], [8.66, 2.96, 1.33], [9.91, 3.02, 9.78], [5.2, 0.6, 7.49], [1.92, 4.66, 2.42], [10.19, 7.34, 7.53], [8.1, 8.58, 8.78], [5.75, 4.77, 8.45], [9.48, 1.74, 7.7], [2.81, 7.13, 2.76], [5.57, 2.62, 10.25], [1.04, 5.55, 5.38], [7.24, 1.63, 6.35], [9.95, 8.17, 0.64], [7.56, 3.1, 8.61], [5.23, 3.04, 6.09], [3.46, 5.94, 8.7], [6.24, 2.68, 2.2], [6.96, 7.43, 0.31], [0.88, 9.42, 7.87], [9.92, 4.45, 3.48], [4.76, 8.51, 7.52], [3.87, 7.53, 5.06], [4.08, 8.6, 0.97], [4.73, 0.92, 4.9], [0.23, 6.73, 3.07], [9.29, 6.69, 5.17], [1.47, 1.11, 6.58], [3.65, 2.78, 1.5], [4.24, 5.32, 6.39], [6.75, 6.06, 4.98], [7.74, 6.44, 7.29], [1.27, 4.04, 7.53], [2.76, 3.56, 5.25], [4.9, 4.57, 3.93], [3.55, 6.1, 0.59], [9.09, 6.28, 9.56]], "Si": [[9.14, 0.04, 3.57], [1.05, 7.81, 8.12], [2.22, 3.54, 1.26], [9.37, 3.5, 4.68], [4.28, 4.83, 7.92], [10.29, 6.66, 0.01], [7.64, 3.44, 2.48], [2.08, 10.4, 7.34], [8.09, 5.78, 5.87], [4.01, 7.14, 1.69], [6.87, 10.51, 1.82], [2.5, 5.85, 9.97], [4.28, 4.1, 5.34], [10.34, 1.6, 9.09], [6.08, 5.64, 3.57], [4.71, 9.91, 8.4], [5.12, 2.16, 1.18], [9.68, 9.82, 0.69], [3.56, 8.22, 6.48], [3.78, 10.01, 1.72], [1.34, 4.03, 5.88], [1.15, 0.92, 2.25], [8.76, 7.18, 8.27], [8.2, 2.67, 7.18], [6.44, 3.8, 9.52], [7.13, 8.84, 10.05], [0.64, 1.23, 5.16], [2.09, 3.3, 8.74], [0.27, 6.81, 4.7], [10.08, 3.43, 0.74], [2.77, 8.13, 4.0], [6.73, 6.06, 1.19], [5.62, 1.47, 6.18], [1.84, 0.35, 10.0], [0.38, 5.25, 2.53], [3.29, 0.18, 4.58]]}}, "density": {"method": "The volume that VASP's r²SCAN+rVV10 gave after the learned potential's quench.", "known_error": "It was 4% from the measured density (root mean square) in 45 oxide glasses and dense films.", "g_per_cm3": 2.76}, "thermal_conductivity": {"method": "Calculated by the harmonic theory of Allen and Feldman, in r²SCAN+rVV10 without spin, by our plane-wave PAW DFT code. That relaxed the cell's atoms again at its volume, to 0.003 eV/Å, and found its force constants by perturbation theory, at 500 eV and Γ. They were interpolated to 4×4×4 wavevectors, with the long-ranged forces of the Born charges. A mode's diffusivity sums its couplings to the others by the heat flux, and we gave that sum's delta function a Gaussian's standard deviation of 1.7 meV, which is four spacings of the lower half of the modes. The modes have Bose–Einstein statistics, and the structure is frozen at every temperature. Anharmonicity, the long free paths of sound waves, any electrons' heat and a film's interfaces are left out.", "known_error": "It usually reads low, and it failed its check on films. For about 55 bulk oxide glasses at room temperature, it gave a median 0.8 of the measured value, and 0.65 to 1.1 for eight in ten. About a quarter of those were measured as diffusivities, which we multiplied by our own heat capacities. For 19 oxide and nitride films the median was 0.8 too, but that range was 0.5 to 1.6, and it predicted the changes between one laboratory's films no better than assuming none. In–Zn and In–Ga–Zn oxides read 0.45 to 0.75, and no oxide of Hf or Zr could be checked. Other temperatures are nearly unchecked, and the cold values can be much lower still, as Si₃N₄'s was at 100 K.", "at_300_k_w_per_m_k": 1.12, "along_x_y_and_z_at_300_k_w_per_m_k": [1.19, 0.933, 1.24], "by_temperature_w_per_m_k": {"100 K": 0.453, "150 K": 0.7, "200 K": 0.883, "250 K": 1.02, "300 K": 1.12, "400 K": 1.27, "500 K": 1.35, "600 K": 1.41}}, "dielectric_response": {"method": "Perturbation theory in r²SCAN+rVV10 by our DFT code, on a shifted 2×2×2 mesh, with the ions' part from the harmonic modes at Γ. One soft mode can dominate that part in a cell.", "known_error": "These weren't themselves checked against measurements. In 356 oxide cells both constants were a median 2% above those of a method in VASP, whose static constant erred by about 25% against measured oxides. That one was 1.6 to 1.8 times too high for five of nine films with much La or Zr, and only 0.4 to 0.6 of the four highest measured constants, those of Nb₂O₅, SrTa₂O₆, LaLuO₃ and a bismuth borate.", "electronic_dielectric_constant": 2.92, "static_dielectric_constant": 5.69, "mean_born_charges_e": {"N": -2.13, "O": -1.78, "Si": 3.26}}, "run_times": ["r²SCAN+rVV10 relaxation, perturbation theory with a field and Allen–Feldman sums in our DFT code (98 atoms): 301 s on 16 vCPUs (AMD EPYC)."]}